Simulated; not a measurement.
{"formula": "Co(C4H6N8)(N3)2", "space_group": "P-1", "property": "band gap and magnetic moments under pressure", "method": {"name": "r²SCAN+rVV10, from cells of slightly less and more volume with the shape and atoms relaxed, at 0 K", "program": "dft", "known_error": "In our tests of r²SCAN on nine mostly stiff crystals without moments, the gap's dE/d ln V was on average 1.0 eV from the measured one and its dE/dP 7 meV per GPa, though a soft crystal's error per GPa can be many times that, and those tests say nothing of a magnet's slopes."}, "notes": ["Its molecules, chains or layers are only weakly bound to one another, so the modulus, and any slope per GPa, is rough.", "The remaining notes are on the crystal's structure and ground state.", "r²SCAN makes azides too stable beside N₂. So an azide can seem stable though the real one would release energy by giving off N₂.", "Without a U, the gap in r²SCAN+rVV10 of a compound with moments on an open d shell can be several times too narrow.", "r²SCAN+rVV10 can choose the wrong magnetic order, or give one to a crystal that really has none."], "caution": "Some of these results are doubtful; see the notes after them.", "values": {"gap_slope_with_pressure_meV_per_GPa": -53.4, "gap_slope_with_log_volume_eV": 1.27, "least_direct_gap_slope_with_log_volume_eV": 0.91, "log_moment_slope_with_log_volume": -0.03, "hydrostatic_bulk_modulus_GPa": 23.7}, "structure": {"cell": {"a": 5.238, "b": 5.933, "c": 8.521, "alpha": 70.73, "beta": 89.6, "gamma": 83.48}, "sites": [["Co", "1a", 0, 0, 0], ["C", "2i", 0.069, 0.3762, 0.5089], ["C", "2i", 0.0856, 0.2375, 0.2589], ["N", "2i", 0.0323, 0.7094, 0.6165], ["N", "2i", 0.0853, 0.8356, 0.8206], ["N", "2i", 0.2704, 0.2469, 0.8979], ["N", "2i", 0.2805, 0.7467, 0.6204], ["N", "2i", 0.292, 0.7667, 0.1642], ["N", "2i", 0.3096, 0.8221, 0.7439], ["N", "2i", 0.4892, 0.2354, 0.8692], ["H", "2i", 0.0376, 0.2512, 0.6314], ["H", "2i", 0.2742, 0.3823, 0.4891], ["H", "2i", 0.2866, 0.2457, 0.2315]], "relaxed_in": "r²SCAN+rVV10", "starting_structure": "a measured one from the Crystallography Open Database"}, "ground_state": {"method": "r²SCAN+rVV10", "program": "dft", "energy_above_hull_meV_per_atom": 369, "band_gap_eV": 1.29, "magnetic_order": "antiferromagnetic"}, "notes_on_the_results": {"notes": ["With 2% less and more volume (steps of 0.02 in ln V), and the shape and atoms relaxed, in the same magnetic order, the pressure changes by +0.51 and −0.44 GPa, which is a bulk modulus of 23.7 GPa. Each 1% of volume changes a by 0.24%, b by 0.36% and c by 0.26%, and the angles too.", "The r²SCAN+rVV10 gap changes by −26 meV when squeezed and by +25 meV when stretched, so dE/d ln V is 1.27 eV and dE/dP is −53.4 meV per GPa.", "The least direct gap changes by −17 meV when squeezed and by +19 meV when stretched, so its dE/d ln V is 0.91 eV and its dE/dP is −38.3 meV per GPa.", "The integral of the spin density's size, which is 0.12 μB per atom, changes by +0.05% when squeezed and by −0.05% when stretched, so d ln m/d ln V is −0.03.", "A slope of under 1 eV in the volume is within the method's error, so even its sign is unsure.", "The remaining notes are on the crystal's structure and ground state.", "Its volume ends 6% smaller than in the measured structure from which it began. The calculation leaves out thermal and zero-point expansion."]}, "run_times": {"this_property": ["r²SCAN+rVV10 relaxation in a fixed cell, 11 runs (50 atoms, 80 k-points, spin-polarised): from 69 s (1 step) to 3.9 min (9 steps) on 16 vCPUs (AMD EPYC), summing to 30 min.", "r²SCAN+rVV10 single point with band energies, 3 runs (50 atoms, 80 k-points, bands at 53 k-points, spin-polarised): 68 to 95 s each on 16 vCPUs, summing to 3.9 min.", "Together these used 8.9 vCPU-hours."]}}